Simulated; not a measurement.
{"formula": "LiSrAlF6", "space_group": "P-31c", "property": "relaxed structure and ground state", "method": {"name": "PBE0", "program": "dft", "in_general": "The crystal is relaxed with density functional theory in a plane-wave PAW code, using PBE0, a hybrid functional with a quarter of exact exchange, with spin. DFT starts from a learned potential's guess (PET-MAD or PET-OMat) where that lies near the starting structure, and from the starting structure too where the guess goes far. A few collinear magnetic orders are tried wherever a moment survives, and the relaxation keeps the starting symmetry unless such an order lowers it. All this is at 0 K, for perfectly ordered crystals, without zero-point energy, spin–orbit coupling, a Hubbard U or long-range dispersion forces. Here r²SCAN relaxes each crystal first and searches its magnetic orders. PBE0 then relaxes it again on a coarser k-mesh, and its energy is corrected to the usual mesh by the change that r²SCAN shows between the two. In HSE06, where we tested it, that leaves an error of about 2 meV per atom in an insulator, and up to 20 in a metal. Where both functionals give a crystal no moments and a gap of over 0.15 eV, and r²SCAN shows that the coarser mesh displaces its structure, that is corrected in the same way."}, "values": {"volume_Å3_per_atom": 12.84, "density_g_per_cm3": 3.38, "formation_energy_eV_per_atom": -3.756, "band_gap_eV": 10.46, "least_direct_gap_eV": 10.5, "magnetic_order": "none"}, "structure": {"cell": {"a": 5.094, "c": 10.288}, "sites": [["Li", "2c", "1/3", "2/3", 0.25], ["Sr", "2b", 0, 0, 0], ["Al", "2d", "2/3", "1/3", 0.25], ["F", "12i", 0.0316, 0.3866, 0.6492]], "relaxed_in": "PBE0", "starting_structure": "a calculated one from the Materials Project", "before_relaxation": {"space_group": "P-31c", "cell": {"a": 5.04, "c": 10.247}, "sites": [["Li", "2c", "1/3", "2/3", 0.25], ["Sr", "2b", 0, 0, 0], ["Al", "2d", "2/3", "1/3", 0.25], ["F", "12i", 0.0279, 0.3861, 0.649]]}}, "notes_on_the_results": {"notes": ["Relaxed LiSrAlF₆: space group P-31c, 18 atoms in the primitive cell, 12.84 Å³ per atom, 3.38 g/cm³", "Neighbours: Li has 6 F at 2.02 Å [LiF₆ octahedron, angles 75 to 96°]. Sr has 6 F at 2.44 Å [SrF₆ octahedron, angles 85 to 95°]. Al has 6 F at 1.81 Å [AlF₆ octahedron, angles 85 to 94°]. F has 1 Al at 1.81 Å, 1 Li at 2.02 Å and 1 Sr at 2.44 Å. The shortest Li–Al distance is 2.94 Å, Li–Sr 3.91 Å and Sr–Al 3.91 Å.", "Formation energy: −3.756 eV per atom, from bcc Li (space group Im-3m), fcc Sr (space group Fm-3m), fcc Al (space group Fm-3m) and F₂ molecules.", "Magnetism: no moments.", "r²SCAN had relaxed the crystal to 12.68 Å³ per atom.", "Band gap (PBE0): 10.46 eV, indirect, from a point near k = (0.2, 0.2, 0.36) to Γ. The least direct gap is 10.50 eV, at Γ. On this structure r²SCAN's gap is 8.29 eV, and its least direct gap is 8.32 eV. Here k is in the reciprocal axes of the conventional cell."]}, "run_times": {"this_calculation": ["r²SCAN single point, 4 runs (18 atoms): from 11 s (18 k-points) to 39 s (256 k-points) on 4 vCPUs (Intel Xeon), summing to 1.8 min.", "r²SCAN relaxation (18 atoms, 48 k-points, 5 steps): 27 s on 4 vCPUs (Intel Xeon).", "PBE0 relaxation (18 atoms, 18 k-points, 5 steps): 17 s on 16 vCPUs (AMD EPYC).", "r²SCAN single point with band energies, 3 runs (18 atoms, 48 k-points): from 15 s (bands at 12 k-points) to 18 s (bands at 15 k-points) on 4 vCPUs (Intel Xeon), summing to 50 s.", "PBE0 single point with band energies (18 atoms, 32 k-points, bands at 1 k-point): 31 s on 16 vCPUs (Intel Xeon).", "Together these used 25 vCPU-minutes."]}}